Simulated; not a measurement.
{"formula": "Na2Ti2As2O", "space_group": "I4/mmm", "property": "altermagnetism and spin splitting", "method": {"name": "r²SCAN", "program": "dft", "known_error": "Its classing of a given order agreed with a second analysis for all 137 antiferromagnets in our tests, so it is as sure as the calculated order and structure."}, "notes": ["These values belong to the calculated collinear order, which may well not be the real one, and another order would have others.", "In the calculated order, spins are opposed in half of the Ti–Ti pairs at 2.87 Å and in half at 4.07 Å. The real crystal's pattern can be another.", "The remaining notes are on the crystal's structure and ground state.", "r²SCAN can choose the wrong magnetic order, or give one to a crystal that really has none."], "caution": "The crystal's structure or ground state is in some doubt; see the notes after the results.", "values": {"is_altermagnet": false, "largest_spin_moment_within_a_sphere_μB": 0.49, "best_other_order_less_best_altermagnet_meV_per_magnetic_atom": -32}, "structure": {"cell": {"a": 4.065, "c": 15.22}, "sites": [["Na", "4e", 0, 0, 0.1811], ["Ti", "4c", 0, 0.5, 0], ["As", "4e", 0, 0, 0.3818], ["O", "2a", 0, 0, 0]], "relaxed_in": "r²SCAN", "starting_structure": "a calculated one from the Materials Project"}, "ground_state": {"method": "r²SCAN", "program": "dft", "energy_above_hull_meV_per_atom": 0, "magnetic_order": "antiferromagnetic"}, "notes_on_the_results": {"notes": ["It isn't an altermagnet, since a translation takes one spin's atoms to the other's, which makes the two spins' bands the same at every k-point. Of the orders that were searched, the best altermagnet lies 32 meV per Ti higher. That compares the best order of each sort on the structure and k-points of the search's rougher runs, and so leaves out what each gains by relaxing.", "The remaining notes are on the crystal's structure and ground state.", "In its magnetic order, a distortion shifts atoms by up to 0.03 Å, which is averaged out in the structure that is given.", "Without a U, the gap in r²SCAN of a compound with moments on an open d shell can be several times too narrow."]}}